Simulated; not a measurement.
{"material": "amorphous SiO₂/largely crystalline HfO₂ with an oxide layer of 50% Dy and 50% Sr", "family": "dipole layers between amorphous silica and largely crystalline hafnia", "design": {"dopant": "Dy", "codopant": "Sr", "share": 50}, "added_cations_1e14_per_cm2": {"Dy": 3.63, "Sr": 3.63}, "method": "Learned potentials made this structure. NEP89 quenched the two films, and PET-MAD relaxed them, and then, with every mass set to 25 u, melted the middle of the stack at 5000 K, held it at 3200 K for 4.5 ps, cooled it to 1400 K in 9 ps and then to 100 K, and relaxed it. r²SCAN in our DFT code at 500 eV (PAW, Γ point, dipole correction) then relaxed it for up to 12 steps, towards 0.12 eV/Å. Atoms tagged 0 stayed where the potentials put them, and those tagged 2 moved as one body. The undoped stacks' and crystalline oxides' values were calculated beforehand in our DFT code, with the same PAW files. A threshold shift is the vacuum step of a blank, which is the same stack with a layer of HfO₂, less this stack's. The learned potential is poor for open 4f shells, so it melted Y in place of Dy, and only the DFT relaxation tells the two apart. There Dy is trivalent, with its 4f electrons held in the core, so their levels are left out of the gap.", "check_against_measurements": "This method missed its check: for six elements, differences between mean shifts were 0.32 V off, where 0.25 was allowed and predicting no change gives 0.44. That supports a large change's direction, and not its size. The other quantities are unchecked. Measured with Dy alone, in other stacks: about −0.25 V from a 1 nm cap, of which an unknown share reached the interface (Van Elshocht et al., Journal of Vacuum Science and Technology B 27, 209, 2009). Measured with Sr alone, in other stacks: the most negative of five caps of unknown dose (Kirsch et al., Applied Physics Letters, 2008), whose shifts were 0.25 to 0.6 V in size (Sivasubramani et al., VLSI Symposium 2007).", "limits": "There is no silicon channel, gate metal or fixed charge, and the layer was put at the interface by hand. The potentials have no explicit long-range electrostatics. PET-MAD's energies favour large dipoles more than r²SCAN's do, so it probably exaggerates differences between layers. The slab's free faces can set its gap. The melt's height is fixed by an assumed volume for each oxide, which the added thickness mostly repeats.", "note": "This is one small glass. Its step scatters from glass to glass by 0.6 to 1.2 V, depending on the layer, so only the mean of many is a prediction. A state's shares are as our DFT code divides it among the atoms, and another division would give other shares.", "caution": "Some of these results are doubtful; see the notes after them.", "zero_of_the_shifts": "The blank only adds HfO₂ to HfO₂, which should shift nothing, yet its vacuum step lies 0.26 ± 0.05 V from that of the stack with no layer, for an unknown cause. So the zero of these shifts is unsure by about that much, and those from the blank were mostly more negative than the measured ones.", "threshold_shift_of_all_cells_V": {"mean": -0.905, "standard_error": 0.085, "cells": 127, "mean_from_the_stack_with_no_layer": -0.65}, "r2SCAN": {"vacuum_step_hafnia_less_silica_eV": -0.038, "slab_gap_eV": 4.227, "highest_filled_state_shares": {"O": 0.96, "Si": 0.0, "Hf": 0.04, "Sr": 0.0, "Dy": 0.0}, "lowest_empty_state_shares": {"O": 0.64, "Si": 0.14, "Hf": 0.05, "Sr": 0.08, "Dy": 0.09}, "threshold_shift_V": -1.252, "largest_force_left_eV_per_angstrom": 0.103, "dopants": {"Dy": {"effective_coordination_number": 5.29, "oxygen_bond_angstrom": 2.244, "share_of_its_oxygens_on_Si": 0.47, "share_of_its_oxygens_on_Hf": 0.63}, "Sr": {"effective_coordination_number": 4.8, "oxygen_bond_angstrom": 2.486, "share_of_its_oxygens_on_Si": 0.47, "share_of_its_oxygens_on_Hf": 0.53}}, "Si_O_Si_bridges": 43, "oxygens_on_one_Si": 11, "O_O_bonds": 0}, "structure_from_the_learned_potentials": {"cell_angstrom": [10.5, 10.5, 29.0], "elements": "O O O Si O Si Si Si Si O O O Si O O Si O O Si O Si O O Si O Si O Si O Si O O O O O Si O O Si O Si O O O O O O Si O O O O O O O Si O Si Si Si Si O Si O O O O O Si O O O O Hf O Hf Hf O O O O O O O O O Hf Hf O O O Hf O Hf O O O O Hf O Hf O O O Hf O Hf Hf O O O O Hf Hf Hf O Hf Hf O Hf O O O Hf Hf Hf O O O Hf O Hf O O O O O O O O Hf O O O O O O O Sr O Dy Sr Sr O O Sr O O O Dy Dy Dy", "tags": "101001111001011111000011000010001111110101010010000100011110101101010100221221221222211121211122222122112111212212211112111122121221112121111222111111111111111111", "positions_angstrom": [[2.796, 5.141, 10.2], [8.64, 5.703, 7.496], [1.863, 9.691, 9.044], [5.654, 4.928, 6.686], [6.681, 10.021, 8.796], [5.944, 0.935, 9.066], [3.767, 6.057, 16.241], [2.815, 6.299, 11.384], [1.543, 4.771, 9.214], [6.353, 4.644, 8.132], [8.553, 8.902, 7.378], [1.841, 2.271, 12.425], [1.719, 0.686, 8.477], [8.099, 0.748, 12.105], [9.552, 6.278, 11.309], [9.222, 10.254, 11.404], [4.528, 0.645, 9.757], [0.195, 0.291, 11.75], [2.967, 1.622, 5.908], [2.766, 3.223, 5.597], [8.082, 9.222, 8.875], [2.188, 3.916, 7.966], [7.823, 7.827, 9.578], [1.602, 1.082, 11.416], [8.873, 7.211, 5.349], [7.969, 4.474, 8.343], [9.904, 9.843, 5.337], [2.728, 4.519, 6.55], [9.492, 3.983, 12.341], [0.227, 0.651, 5.878], [0.451, 7.987, 6.718], [4.494, 1.259, 5.414], [4.415, 6.538, 11.748], [9.07, 10.163, 9.789], [8.218, 4.5, 9.916], [2.74, 8.408, 9.336], [1.55, 1.557, 9.826], [6.89, 6.999, 11.877], [8.563, 2.838, 5.955], [2.848, 10.472, 11.647], [8.208, 5.837, 5.925], [6.775, 1.851, 10.136], [2.876, 1.287, 7.502], [6.799, 2.863, 12.767], [8.455, 3.114, 7.569], [5.592, 3.574, 5.821], [2.042, 5.918, 12.702], [9.53, 8.482, 6.164], [0.432, 0.506, 7.493], [6.58, 5.996, 5.878], [1.726, 0.815, 5.216], [2.132, 7.555, 10.592], [4.114, 5.325, 6.812], [0.811, 6.047, 8.504], [7.326, 1.817, 5.54], [8.498, 7.26, 12.144], [5.275, 0.875, 12.088], [4.38, 10.182, 11.111], [5.465, 7.544, 12.551], [1.43, 6.865, 7.252], [6.699, 1.628, 11.774], [1.761, 5.754, 6.101], [9.508, 4.676, 10.895], [0.317, 4.17, 10.083], [8.563, 4.352, 5.269], [5.106, 9.031, 12.087], [5.712, 1.647, 7.653], [4.223, 8.767, 9.834], [5.797, 2.002, 6.082], [8.768, 6.694, 13.673], [2.737, 7.598, 7.883], [9.898, 2.016, 5.574], [8.173, 2.956, 21.971], [9.647, 9.955, 23.356], [3.477, 7.613, 15.964], [9.649, 2.955, 23.356], [1.81, 8.205, 22.252], [4.364, 8.198, 19.635], [0.443, 4.703, 23.723], [2.923, 6.455, 21.968], [5.575, 1.719, 15.502], [5.644, 6.457, 21.774], [8.502, 1.206, 23.784], [3.251, 4.705, 23.782], [8.171, 6.458, 21.972], [6.75, 9.762, 18.09], [5.431, 2.893, 19.684], [7.865, 7.986, 18.234], [0.442, 8.206, 23.726], [6.729, 6.206, 18.052], [5.643, 9.956, 21.775], [5.425, 10.021, 19.574], [4.177, 3.077, 17.845], [0.17, 6.531, 19.621], [0.396, 2.954, 21.768], [5.691, 1.205, 23.731], [2.925, 2.956, 21.967], [8.502, 8.208, 23.784], [4.397, 2.954, 23.358], [1.47, 10.139, 18.048], [7.06, 1.207, 22.26], [3.25, 1.206, 23.781], [4.251, 4.665, 19.908], [6.859, 8.02, 20.079], [7.062, 4.706, 22.258], [4.231, 1.239, 19.664], [5.397, 6.405, 19.649], [0.339, 10.062, 19.702], [0.394, 9.954, 21.769], [6.819, 4.682, 20.14], [0.394, 6.456, 21.769], [8.503, 4.708, 23.783], [5.688, 3.42, 16.359], [7.058, 8.207, 22.261], [1.812, 4.704, 22.252], [1.626, 1.275, 20.101], [2.746, 4.676, 18.47], [2.838, 1.197, 18.076], [9.519, 4.68, 20.03], [4.394, 9.955, 23.359], [1.461, 8.225, 20.127], [9.562, 3.287, 17.846], [1.516, 4.684, 20.129], [8.182, 4.685, 18.556], [1.811, 1.206, 22.252], [9.647, 6.456, 23.355], [9.238, 6.347, 18.103], [5.692, 4.705, 23.728], [1.532, 2.973, 18.164], [4.395, 6.454, 23.358], [5.646, 2.955, 21.774], [0.479, 2.696, 16.292], [6.75, 3.151, 18.059], [9.522, 1.549, 15.66], [3.249, 8.205, 23.78], [5.674, 7.529, 14.117], [0.442, 1.206, 23.723], [2.226, 1.664, 16.081], [4.11, 10.115, 17.755], [9.627, 1.158, 19.528], [0.15, 2.921, 19.693], [2.922, 9.956, 21.968], [8.171, 9.956, 21.971], [5.69, 8.205, 23.733], [4.13, 6.172, 17.901], [2.609, 4.921, 16.301], [6.706, 1.231, 20.11], [7.475, 4.107, 15.573], [3.612, 1.923, 13.849], [1.531, 6.377, 18.238], [0.18, 5.5, 13.532], [5.789, 6.877, 9.54], [5.493, 9.466, 15.834], [9.565, 8.577, 19.179], [8.986, 8.787, 12.08], [8.139, 1.177, 17.701], [5.065, 5.282, 15.579], [7.575, 8.121, 16.26], [10.444, 3.981, 14.928], [8.558, 2.807, 14.086], [2.776, 8.263, 18.114], [7.132, 6.334, 15.235]]}, "structure_after_r2SCAN": {"cell_angstrom": [10.5, 10.5, 29.0], "elements": "O O O Si O Si Si Si Si O O O Si O O Si O O Si O Si O O Si O Si O Si O Si O O O O O Si O O Si O Si O O O O O O Si O O O O O O O Si O Si Si Si Si O Si O O O O O Si O O O O Hf O Hf Hf O O O O O O O O O Hf Hf O O O Hf O Hf O O O O Hf O Hf O O O Hf O Hf Hf O O O O Hf Hf Hf O Hf Hf O Hf O O O Hf Hf Hf O O O Hf O Hf O O O O O O O O Hf O O O O O O O Sr O Dy Sr Sr O O Sr O O O Dy Dy Dy", "tags": "101001111001011111000011000010001111110101010010000100011110101101010100221221221222211121211122222122112111212212211112111122121221112121111222111111111111111111", "positions_angstrom": [[2.755, 5.104, 10.195], [8.64, 5.703, 7.496], [1.904, 9.693, 9.038], [5.654, 4.928, 6.686], [6.681, 10.021, 8.796], [5.923, 0.92, 9.06], [3.712, 5.581, 15.989], [2.768, 6.254, 11.374], [1.517, 4.754, 9.203], [6.353, 4.644, 8.132], [8.553, 8.902, 7.378], [1.775, 2.211, 12.446], [1.719, 0.686, 8.477], [8.161, 0.761, 12.085], [9.514, 6.28, 11.247], [9.236, 10.188, 11.413], [4.511, 0.61, 9.746], [0.228, 0.167, 11.742], [2.967, 1.622, 5.908], [2.766, 3.223, 5.597], [8.082, 9.222, 8.875], [2.188, 3.916, 7.966], [7.794, 7.821, 9.552], [1.584, 1.039, 11.414], [8.873, 7.211, 5.349], [7.969, 4.474, 8.343], [9.904, 9.843, 5.337], [2.728, 4.519, 6.55], [9.496, 3.97, 12.312], [0.227, 0.651, 5.878], [0.451, 7.987, 6.718], [4.494, 1.259, 5.414], [4.379, 6.435, 11.708], [9.082, 10.125, 9.8], [8.194, 4.482, 9.915], [2.755, 8.395, 9.338], [1.522, 1.539, 9.832], [6.847, 7.002, 11.833], [8.563, 2.838, 5.955], [2.876, 10.481, 11.651], [8.208, 5.837, 5.925], [6.775, 1.842, 10.103], [2.876, 1.287, 7.502], [6.783, 2.83, 12.704], [8.455, 3.114, 7.569], [5.592, 3.574, 5.821], [1.948, 5.895, 12.664], [9.53, 8.482, 6.164], [0.432, 0.506, 7.493], [6.58, 5.996, 5.878], [1.726, 0.815, 5.216], [2.144, 7.542, 10.579], [4.114, 5.325, 6.812], [0.811, 6.047, 8.504], [7.326, 1.817, 5.54], [8.465, 7.2, 12.142], [5.38, 0.721, 12.025], [4.391, 10.104, 11.099], [5.401, 7.431, 12.55], [1.43, 6.865, 7.252], [6.726, 1.59, 11.727], [1.761, 5.754, 6.101], [9.499, 4.679, 10.879], [0.276, 4.146, 10.033], [8.563, 4.352, 5.269], [4.944, 8.928, 12.203], [5.712, 1.647, 7.653], [4.246, 8.744, 9.855], [5.797, 2.002, 6.082], [8.709, 6.541, 13.626], [2.737, 7.598, 7.883], [9.898, 2.016, 5.574], [8.16, 2.489, 21.721], [9.634, 9.488, 23.105], [3.338, 7.116, 15.722], [9.635, 2.488, 23.105], [1.796, 7.738, 22.002], [4.374, 7.732, 19.367], [0.429, 4.236, 23.473], [2.909, 5.988, 21.718], [5.661, 1.319, 15.291], [5.63, 5.99, 21.524], [8.488, 0.74, 23.534], [3.237, 4.238, 23.532], [8.158, 5.992, 21.722], [6.756, 9.352, 17.899], [5.448, 2.438, 19.444], [7.876, 7.565, 18.027], [0.429, 7.739, 23.476], [6.724, 5.795, 17.724], [5.629, 9.489, 21.524], [5.407, 9.585, 19.345], [4.209, 2.644, 17.599], [0.171, 6.068, 19.37], [0.383, 2.488, 21.517], [5.678, 0.738, 23.481], [2.912, 2.489, 21.717], [8.489, 7.741, 23.534], [4.383, 2.487, 23.108], [1.472, 9.661, 17.794], [7.047, 0.74, 22.009], [3.236, 0.739, 23.531], [4.251, 4.215, 19.674], [6.86, 7.539, 19.837], [7.048, 4.24, 22.008], [4.219, 0.802, 19.425], [5.405, 5.947, 19.391], [0.348, 9.59, 19.461], [0.38, 9.487, 21.518], [6.824, 4.251, 19.856], [0.381, 5.989, 21.519], [8.49, 4.241, 23.533], [5.717, 3.013, 16.16], [7.045, 7.74, 22.011], [1.798, 4.237, 22.002], [1.626, 0.796, 19.849], [2.755, 4.209, 18.249], [2.813, 0.722, 17.863], [9.506, 4.218, 19.752], [4.38, 9.488, 23.108], [1.471, 7.755, 19.868], [9.596, 2.834, 17.594], [1.509, 4.223, 19.884], [8.191, 4.237, 18.256], [1.797, 0.739, 22.001], [9.634, 5.989, 23.105], [9.24, 5.91, 17.84], [5.678, 4.238, 23.478], [1.555, 2.51, 17.95], [4.381, 5.987, 23.108], [5.633, 2.488, 21.523], [0.532, 2.338, 16.061], [6.781, 2.662, 17.835], [9.588, 1.221, 15.371], [3.236, 7.738, 23.53], [5.626, 7.258, 14.096], [0.429, 0.74, 23.473], [2.243, 1.224, 15.868], [4.109, 9.666, 17.522], [9.641, 0.688, 19.248], [0.139, 2.463, 19.451], [2.908, 9.489, 21.718], [8.157, 9.49, 21.721], [5.677, 7.738, 23.483], [4.121, 5.704, 17.638], [2.58, 4.415, 16.058], [6.696, 0.778, 19.874], [7.534, 3.794, 15.519], [3.575, 1.595, 13.778], [1.526, 5.898, 17.987], [0.162, 5.406, 13.625], [5.792, 6.823, 9.543], [5.566, 9.214, 15.64], [9.574, 8.113, 18.964], [8.923, 8.747, 12.11], [8.191, 0.719, 17.404], [5.027, 4.834, 15.324], [7.642, 7.813, 16.071], [10.44, 3.719, 14.811], [8.62, 2.607, 13.934], [2.781, 7.794, 17.857], [7.068, 5.997, 15.166]]}, "notes_on_the_results": {"known_limit": "Where our DFT code holds a lanthanide's 4f shell in the core, it uses pslibrary's PAW files with an added f projector. That projector was set by agreement with VASP, so a repeat in VASP isn't wholly independent. "}, "run_times": ["melt and quench of 2 cells with the learned potential PET-MAD, 64 runs (162 atoms): 2,756 to 5,917 s each on 4 vCPUs (AMD EPYC, Intel Xeon).", "r²SCAN relaxation in our DFT code, 128 runs (162 atoms): 117 to 657 s each on 16 vCPUs (AMD EPYC, Intel Xeon).", "HSE06 single point in our DFT code, 3 runs (162 atoms): 577 to 1,061 s each on 16 vCPUs (AMD EPYC, Intel Xeon)."]}